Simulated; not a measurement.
{"formula": "Pd3Ag7", "space_group": "C2/m", "property": "orbital make-up of the electronic states", "method": {"name": "r²SCAN, with Löwdin's projections of the states", "program": "our DFT code", "known_error": "In our tests on 61 crystals, our DFT code and VASP agreed within 0.05 eV on a centre and 1 point on a share nine times in ten, but another choice of orbitals often changes a share by 10 to 60% of itself, and typically moves a centre by 0.1 eV, or by 0.3 for an early metal's d and 0.7 for a metal's p."}, "notes": ["Our DFT code projects the states on free atoms' orbitals, made orthogonal by Löwdin's method, and our own script averages over energy, so counts and shares are approximate.", "A shell's centre is the mean energy of the middle 80% of its filled states, over all its element's atoms, and its marks are the means around their 10% and 90% points. Its count includes its share of the bonds, so a formally empty shell has one too.", "Energies are from the Fermi level, and states are counted down to −12 eV. A shell may have gaps between its marks, so its centre is a mean and needn't be a level. Weight in a distant band can pull a mark far out, and the centre too.", "Densities of states are of both spins, and are converged to about 5%, except beside narrow peaks and in dips. Those at the Fermi level are averaged over about 0.1 eV, so beside a steep edge they take in its tail."], "caution": "Some of these results are doubtful; see the notes after them.", "structure": {"cell": {"a": 14.537, "b": 4.073, "c": 5.692, "beta": 102.26}, "sites": [["Pd", "2a", 0, 0, 0], ["Pd", "4i", 0.2, 0, 0.6011], ["Ag", "2c", 0, 0, 0.5], ["Ag", "4i", 0.2002, 0, 0.1038], ["Ag", "4i", 0.3983, 0, 0.6969], ["Ag", "4i", 0.4003, 0, 0.1979]], "relaxed_in": "r²SCAN", "starting_structure": "a calculated one from the Open Quantum Materials Database"}, "values": {"filled_shells": {"Pd 4d": {"electrons_per_atom": 9.6, "centre_eV": -2.03, "lower_mark_eV": -4.5, "upper_mark_eV": -1.0}, "Ag 4d": {"electrons_per_atom": 9.9, "centre_eV": -4.49, "lower_mark_eV": -5.8, "upper_mark_eV": -2.7}}, "states_at_the_fermi_level_per_eV_per_atom": 0.25, "mean_states_per_eV_per_atom_in_ranges_from_the_fermi_level": {"−1.5 to 0 eV": 0.88, "−0.3 to 0 eV": 0.27, "0 to 0.3 eV": 0.26, "0 to 1.5 eV": 0.25}, "shares_at_the_fermi_level_percent": {"Pd 4d": 24, "Ag 4d": 13, "the rest": 63}, "states_at_the_fermi_level_per_eV_per_atom_of_its_element": {"Pd 4d": 0.2, "Ag 4d": 0.046}}, "ground_state": {"method": "r²SCAN", "program": "our DFT code", "energy_above_hull_meV_per_atom": 1, "magnetic_order": "none"}, "notes_on_the_results": {"notes": ["Within 1.5 eV of the Fermi level the density of states, per eV and atom and averaged over about 0.1 eV, is highest (2.12) at the lower end of that range. Within 1.5 eV of the Fermi level it is lowest (0.22) at +0.90 eV.", "The rest of the states lies in shells that aren't named, such as most elements' outer s, or in no orbital, as between the atoms. At the Fermi level it is so large that the named shells are a poor description. Most metals' empty p shells aren't projected on, so their neighbours' counts and shares take in part of that weight."]}, "run_times": {"this_property": ["Our DFT code, r²SCAN single point with density of states (10 atoms, 567 k-points, 3,468-point k-mesh for the density of states): 86 s on 16 vCPUs (AMD EPYC)."]}}